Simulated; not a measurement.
{"formula": "Cr2AlC", "space_group": "P6_3/mmc", "property": "the elastic constants, and the bulk, shear and Young's moduli, in a hybrid", "method": {"name": "small strains in a hybrid, starting from the crystal as relaxed in r²SCANh", "program": "dft", "run_in": "r²SCANh", "in_general": "The crystal is strained slightly along each independent direction, in the hybrid that relaxed it and its own magnetic order. Each cell's atoms are relaxed on a coarse k-mesh, and r²SCAN's change of stress on a fine one corrects for that, except in a magnetic or correlated insulator, or where a strain nearly closes r²SCAN's gap. The moduli are Hill's means at 0 K. The DFT code relaxes the crystal and each strained cell's atoms, and gives the stresses. Our own scripts combine them and fit the constants.", "caveats": ["Those differ slightly, which adds to the error of any difference between the runs, and can by itself fail a check."]}, "caution": "Some of these results are doubtful; see the notes after them.", "structure": {"cell": {"a": 2.858, "c": 12.903}, "sites": [["Cr", "4f", "1/3", "2/3", 0.5868], ["Al", "2c", "1/3", "2/3", 0.25], ["C", "2a", 0, 0, 0]], "relaxed_in": "r²SCANh", "starting_structure": "a calculated one from the Materials Project"}, "values": {"bulk_modulus_in_GPa": null, "shear_modulus_in_GPa": null, "Young's_modulus_in_GPa": null}, "notes_on_the_results": {"notes": ["There are no reliable elastic constants in r²SCANh. A strained cell lies 1.5 meV per atom lower than it would if its stress were linear in the strain, so the stresses give no reliable elastic constants. That can happen where a strain lets an open shell's orbitals or spins settle into another state, or where the crystal is near an instability.", "A linear fit to the stresses all the same gives, in GPa, C₁₁ = 299, C₁₂ = 41.2, C₁₃ = 62.2, C₃₃ = 308, C₄₄ = 125 (atoms relaxed under strains of about 2%, x along a and y in the plane of a and b, averaged over magnetic domains). Hill's mean of those gives a bulk modulus of 137 GPa and a shear modulus of 125 GPa. These numbers may be far off, and don't count as results."]}, "run_times": {"this_calculation": ["r²SCAN relaxation in a fixed cell for the elastic constants, 7 runs (16 atoms, 1,200 k-points, spin-polarised, 5 steps): 4.7 to 10 min each on 16 vCPUs, summing to 48 min.", "r²SCANh relaxation in a fixed cell for the elastic constants, 7 runs (16 atoms, 32 k-points, spin-polarised): from 5.0 min to 9.8 min (both of those: 5 steps) on 16 vCPUs, summing to 51 min.", "r²SCAN single point for the elastic constants, 13 runs (16 atoms, spin-polarised): from 11 s (32 k-points) to 22 s (64 k-points) on 4 vCPUs (Intel Xeon), summing to 3.5 min.", "r²SCAN single point for the elastic constants, 7 runs (16 atoms, 1,200 k-points, spin-polarised): 42 s to 1.8 min each on 16 vCPUs, summing to 8.2 min.", "r²SCANh single point for the elastic constants, 6 runs (16 atoms, 64 k-points, spin-polarised): 1.9 to 5.4 min each on 16 vCPUs (AMD EPYC), summing to 18 min.", "Together these used 33 vCPU-hours."]}}